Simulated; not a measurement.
{"material": "Au(111) on LaInO₃(001) (orthorhombic perovskite structure)", "family": "metal films on oxides and halides", "design": {"metal": "Au(111)", "substrate": "LaInO3(001)"}, "interface": "Au(111) on LaInO₃(001) (orthorhombic perovskite structure)", "metal_structure": "fcc", "model": "A clean film on a clean face, at 0 K. It is strained to a common cell with at least six of its atoms to a layer, and never to a smaller one or a multiple of that, even where the two lattices match, so it usually meets the face at many different sites. The work of adhesion is the work to part them, or twice the metal's surface energy if that is less. The contact angle follows from it by the Young–Dupré equation.", "method": "r²SCAN+rVV10 with PAW at 450 eV, in the DFT code. The learned potential PET-MAD searched for the face's reconstruction and the film's placing, and DFT relaxed the lowest that it found, with the ceramic's lower half held and the film's outer layers rigid. There is no dipole correction. Each material's crystal and surface energy, and an insulator's band edges, were calculated once beforehand, and aren't among this design's timed runs.", "check_against_measurements": {"summary": "The work of adhesion was compared with published wetting, mostly read at second hand (Harding 1970, Ogino 1973, Li 1992, Gladkikh 2015, and others). Nearly all is of liquid drops, whose works were divided by 0.78, the median ratio of the liquids' measured tensions to the calculated surface energies. On 46 pairs, changes were 0.73 J/m² off, against 0.84 for predicting none, but changes of substrate alone were no better than predicting none, and Fe, Co and Ni on silica came out about 1 J/m² too low. So the least change is supported only for a change of metal. A single contact angle, fitted to all pairs, does better, at 0.60. Pairs that reacted in the laboratory were left out, though some are allowed here, such as Ti on MgO. The angle was not scored, and the height and the barrier are unchecked. Three pairs that were found later, on Y₂O₃ and BaTiO₃, were missed by 0.4 to 0.6 J/m², and leave those figures nearly as they are. Only 16 of the listed crystals were compared, so the rest are unchecked, as are films of Sb, Bi and compounds.", "properties": {"work of adhesion": {"bar": "missed, with an error in a change of 0.73 J/m² where at most 0.45 was allowed, and 73% of signs right where 80% were needed", "least_change_taken_as_resolved": "0.8 J/m²"}}, "failed": {"a work of adhesion's change between two substrates": "an error in a change of 0.68 J/m², against a bar of 0.45 and 0.60 for predicting no change"}}, "work_of_adhesion_J_per_m2": 0.91, "work_to_part_J_per_m2": 0.91, "work_to_part_before_sides_relax_J_per_m2": 1.05, "work_to_part_by_PET_MAD_J_per_m2": 0.39, "given_back_as_sides_relax_J_per_m2": {"film": 0.04, "ceramic": 0.1}, "contact_angle_degrees": 105, "metal_surface_energy_J_per_m2": 1.22, "ceramic_surface_energy_mean_of_both_faces_J_per_m2": 1.44, "first_layer_above_highest_ceramic_atom_angstrom": 2.29, "first_layer_to_nearest_ceramic_atom": {"Au–O": {"least_angstrom": 2.29, "mean_angstrom": 2.92, "film_atoms": 14, "film_atoms_near_the_least": 4, "near_means_within_angstrom": 0.35}, "Au–La": {"least_angstrom": 3.2, "mean_angstrom": 3.65, "film_atoms": 14, "film_atoms_near_the_least": 6, "near_means_within_angstrom": 0.35}, "Au–In": {"least_angstrom": 3.06, "mean_angstrom": 3.72, "film_atoms": 14, "film_atoms_near_the_least": 4, "near_means_within_angstrom": 0.35}}, "in_the_top_angstrom_of_a_cell_of_the_bare_face": "3 O, 2 La and 2 In", "area_angstrom2": 97.5, "film_principal_strains": [0.0238, -0.0651], "angle_as_laid_between_film_shortest_in_plane_bond_and_face_shortest_repeat_degrees": 24.8, "k_mesh": [3, 3, 1], "electron_barrier_with_HSE06_edges_eV": 2.29, "ceramic_HSE06_gap_on_its_mesh_eV": 4.39, "barrier_range_over_the_middle_atoms_eV": 0.4, "barrier_definition": "The bulk's HSE06 conduction edge, lined up on the electrostatic potential at the slab's middle atoms, less the slab's r²SCAN+rVV10 Fermi level. The range is the span of those atoms' line-ups. That span is between single sites of a thin, relaxed slab, and isn't the mean's error. In 173 test designs the innermost atoms alone moved the mean by at most about 0.25 eV.", "bulk_HSE06_and_r2SCAN_edges_seconds_on_16_CPUs": 162, "crystals": ["LaInO₃ is indexed in Pnma, with a = 5.934 Å, b = 8.219 Å, c = 5.718 Å, as DFT relaxed it. It started from the Crystallography Open Database's entry 2013696, which PET-MAD relaxed first."], "structure_relaxed_by_PET_MAD": {"cell_angstrom": [[5.934, 8.219, 0.0], [-5.934, 8.219, 0.0], [0.0, 0.0, 31.101]], "elements": ["O", "O", "O", "O", "O", "O", "La", "La", "In", "In", "In", "In", "La", "La", "O", "O", "O", "O", "O", "O", "O", "O", "O", "O", "O", "O", "La", "La", "In", "In", "In", "In", "La", "La", "O", "O", "O", "O", "O", "O", "O", "O", "O", "O", "O", "O", "La", "La", "In", "In", "In", "In", "La", "La", "O", "O", "O", "O", "O", "O", "O", "O", "O", "O", "O", "O", "La", "La", "In", "In", "In", "In", "La", "La", "O", "O", "O", "O", "O", "O", "Au", "Au", "Au", "Au", "Au", "Au", "Au", "Au", "Au", "Au", "Au", "Au", "Au", "Au", "Au", "Au", "Au", "Au", "Au", "Au", "Au", "Au", "Au", "Au", "Au", "Au", "Au", "Au", "Au", "Au", "Au", "Au", "Au", "Au", "Au", "Au", "Au", "Au", "Au", "Au", "Au", "Au", "Au", "Au", "Au", "Au", "Au", "Au", "Au", "Au", "Au", "Au", "Au", "Au", "Au", "Au"], "positions_angstrom": [[-2.152, 12.416, 5.5], [-2.152, 4.197, 5.5], [3.782, 8.13, 5.5], [-2.152, 8.13, 5.5], [0.314, 10.273, 5.646], [0.314, 2.054, 5.646], [2.743, 6.163, 6.271], [-3.191, 6.163, 6.271], [5.682, 8.302, 6.353], [-0.253, 8.302, 6.353], [-0.253, 4.025, 6.353], [-0.253, 12.244, 6.353], [-3.24, 10.273, 6.011], [2.694, 10.273, 6.011], [0.272, 6.164, 6.522], [0.272, 14.383, 6.522], [1.663, 3.704, 7.445], [1.663, 11.923, 7.445], [-4.272, 8.623, 7.445], [1.662, 8.623, 7.445], [-1.091, 11.975, 8.256], [-1.091, 3.756, 8.256], [-1.092, 8.572, 8.255], [4.842, 8.572, 8.255], [3.23, 6.164, 8.518], [-2.704, 6.164, 8.518], [0.292, 2.054, 9.151], [0.292, 10.273, 9.151], [-2.988, 8.228, 9.166], [2.946, 8.228, 9.166], [2.946, 4.099, 9.167], [2.946, 12.318, 9.167], [-0.289, 14.383, 9.259], [-0.289, 6.164, 9.259], [-3.253, 10.273, 9.793], [2.681, 10.273, 9.793], [1.177, 4.597, 10.318], [1.177, 12.816, 10.318], [1.177, 7.732, 10.318], [-4.758, 7.732, 10.318], [-1.763, 12.872, 10.91], [-1.77, 4.646, 10.906], [4.167, 7.678, 10.904], [-1.766, 7.677, 10.909], [-0.314, 10.274, 11.457], [-0.287, 2.051, 11.441], [2.649, 6.169, 12.012], [-3.283, 6.162, 11.999], [5.904, 8.22, 12.09], [-0.02, 8.23, 12.097], [-0.024, 4.106, 12.093], [-0.028, 12.318, 12.096], [-2.691, 10.272, 12.152], [3.268, 10.274, 12.125], [0.246, 6.167, 12.756], [0.255, 14.38, 12.745], [1.907, 3.796, 12.965], [1.877, 11.969, 13.016], [-4.05, 8.55, 12.98], [1.905, 8.559, 12.993], [-1.254, 11.977, 13.88], [-1.29, 3.62, 13.785], [-1.28, 8.613, 13.834], [4.656, 8.639, 13.828], [3.176, 6.189, 14.577], [-2.737, 6.135, 14.54], [-0.207, 2.035, 15.267], [-0.383, 10.272, 15.326], [-3.21, 8.227, 14.902], [2.756, 8.302, 14.929], [2.701, 4.1, 14.912], [2.784, 12.249, 14.912], [-0.307, 14.338, 14.99], [-0.299, 6.23, 15.008], [-2.879, 10.276, 15.409], [3.286, 10.28, 15.663], [0.77, 4.254, 15.69], [0.898, 12.38, 15.825], [0.837, 8.204, 15.74], [-5.114, 8.03, 15.729], [-0.968, 13.984, 18.258], [-0.516, 16.888, 18.287], [-2.64, 18.649, 18.188], [1.154, 12.213, 18.176], [2.049, 18.053, 18.282], [-0.068, 19.834, 18.303], [-2.2, 21.57, 18.048], [1.606, 15.124, 18.211], [2.492, 21.011, 18.106], [0.337, 22.738, 18.33], [4.123, 16.242, 18.031], [-3.053, 15.72, 18.117], [0.728, 25.635, 18.293], [4.557, 19.215, 18.317], [-0.398, 12.403, 20.747], [0.015, 15.328, 20.757], [-2.115, 17.096, 20.736], [-4.219, 18.872, 20.65], [2.568, 16.49, 20.729], [0.446, 18.264, 20.758], [-1.687, 20.033, 20.72], [2.135, 13.568, 20.661], [2.988, 19.449, 20.764], [0.872, 21.202, 20.757], [-1.269, 22.953, 20.74], [3.4, 22.374, 20.751], [1.295, 24.132, 20.755], [5.099, 17.659, 20.754], [0.156, 10.83, 23.234], [0.58, 13.766, 23.234], [-1.539, 15.527, 23.234], [-3.658, 17.288, 23.234], [3.124, 14.94, 23.234], [1.004, 16.701, 23.234], [-1.115, 18.462, 23.234], [-3.234, 20.224, 23.234], [3.548, 17.875, 23.234], [1.428, 19.637, 23.234], [-0.691, 21.398, 23.234], [3.971, 20.811, 23.234], [1.852, 22.572, 23.234], [-0.267, 24.333, 23.234], [-0.974, 13.962, 25.601], [-0.55, 16.897, 25.601], [-2.669, 18.658, 25.601], [1.146, 12.2, 25.601], [1.993, 18.071, 25.601], [-0.126, 19.832, 25.601], [-2.245, 21.594, 25.601], [1.57, 15.136, 25.601], [2.417, 21.006, 25.601], [0.298, 22.768, 25.601], [4.113, 16.31, 25.601], [-3.093, 15.723, 25.601], [0.722, 25.703, 25.601], [4.537, 19.245, 25.601]]}, "structure_relaxed_by_DFT": {"cell_angstrom": [[5.934, 8.219, 0.0], [-5.934, 8.219, 0.0], [0.0, 0.0, 31.101]], "elements": ["O", "O", "O", "O", "O", "O", "La", "La", "In", "In", "In", "In", "La", "La", "O", "O", "O", "O", "O", "O", "O", "O", "O", "O", "O", "O", "La", "La", "In", "In", "In", "In", "La", "La", "O", "O", "O", "O", "O", "O", "O", "O", "O", "O", "O", "O", "La", "La", "In", "In", "In", "In", "La", "La", "O", "O", "O", "O", "O", "O", "O", "O", "O", "O", "O", "O", "La", "La", "In", "In", "In", "In", "La", "La", "O", "O", "O", "O", "O", "O", "Au", "Au", "Au", "Au", "Au", "Au", "Au", "Au", "Au", "Au", "Au", "Au", "Au", "Au", "Au", "Au", "Au", "Au", "Au", "Au", "Au", "Au", "Au", "Au", "Au", "Au", "Au", "Au", "Au", "Au", "Au", "Au", "Au", "Au", "Au", "Au", "Au", "Au", "Au", "Au", "Au", "Au", "Au", "Au", "Au", "Au", "Au", "Au", "Au", "Au", "Au", "Au", "Au", "Au", "Au", "Au"], "positions_angstrom": [[-2.152, 12.416, 5.5], [-2.152, 4.197, 5.5], [3.782, 8.13, 5.5], [-2.152, 8.13, 5.5], [0.314, 10.273, 5.646], [0.314, 2.054, 5.646], [2.743, 6.163, 6.271], [-3.191, 6.163, 6.271], [5.682, 8.302, 6.353], [-0.253, 8.302, 6.353], [-0.253, 4.025, 6.353], [-0.253, 12.244, 6.353], [-3.24, 10.273, 6.011], [2.694, 10.273, 6.011], [0.272, 6.164, 6.522], [0.272, 14.383, 6.522], [1.663, 3.704, 7.445], [1.663, 11.923, 7.445], [-4.272, 8.623, 7.445], [1.662, 8.623, 7.445], [-1.091, 11.975, 8.256], [-1.091, 3.756, 8.256], [-1.092, 8.572, 8.255], [4.842, 8.572, 8.255], [3.23, 6.164, 8.518], [-2.704, 6.164, 8.518], [0.292, 2.054, 9.151], [0.292, 10.273, 9.151], [-2.988, 8.228, 9.166], [2.946, 8.228, 9.166], [2.946, 4.099, 9.167], [2.946, 12.318, 9.167], [-0.289, 14.383, 9.259], [-0.289, 6.164, 9.259], [-3.253, 10.273, 9.793], [2.681, 10.273, 9.793], [1.177, 4.597, 10.318], [1.177, 12.816, 10.318], [1.177, 7.732, 10.318], [-4.758, 7.732, 10.318], [-1.786, 12.861, 10.934], [-1.782, 4.647, 10.912], [4.146, 7.69, 10.925], [-1.789, 7.693, 10.935], [-0.336, 10.277, 11.477], [-0.282, 2.043, 11.462], [2.664, 6.171, 12.008], [-3.261, 6.155, 11.991], [5.907, 8.205, 12.068], [-0.022, 8.236, 12.08], [-0.031, 4.113, 12.068], [-0.026, 12.315, 12.079], [-2.744, 10.271, 12.147], [3.24, 10.259, 12.111], [0.234, 6.172, 12.734], [0.25, 14.371, 12.728], [1.833, 3.746, 13.054], [1.85, 11.934, 13.046], [-4.115, 8.595, 13.078], [1.867, 8.583, 13.048], [-1.304, 12.003, 13.857], [-1.307, 3.604, 13.736], [-1.298, 8.614, 13.826], [4.646, 8.591, 13.816], [3.149, 6.196, 14.59], [-2.67, 6.128, 14.539], [-0.064, 2.021, 15.043], [-0.349, 10.304, 15.194], [-3.178, 8.196, 14.95], [2.775, 8.314, 14.954], [2.693, 4.117, 14.959], [2.824, 12.257, 14.903], [-0.328, 14.339, 14.958], [-0.26, 6.256, 14.984], [-2.949, 10.273, 15.426], [3.359, 10.292, 15.648], [0.727, 4.253, 15.716], [0.903, 12.38, 15.762], [0.836, 8.272, 15.761], [-5.104, 7.976, 15.754], [-0.872, 13.972, 18.168], [-0.423, 16.918, 18.094], [-2.56, 18.652, 17.993], [1.24, 12.222, 18.023], [2.13, 18.097, 18.071], [0.014, 19.87, 18.08], [-2.12, 21.603, 17.911], [1.673, 15.134, 18.052], [2.599, 21.023, 17.98], [0.425, 22.742, 18.23], [4.182, 16.247, 17.861], [-2.938, 15.703, 17.993], [0.809, 25.596, 18.097], [4.658, 19.209, 18.184], [-0.362, 12.393, 20.56], [0.052, 15.341, 20.552], [-2.075, 17.106, 20.5], [-4.196, 18.856, 20.416], [2.596, 16.5, 20.501], [0.479, 18.275, 20.507], [-1.665, 20.025, 20.466], [2.16, 13.56, 20.46], [3.019, 19.439, 20.553], [0.899, 21.186, 20.56], [-1.242, 22.951, 20.545], [3.431, 22.364, 20.563], [1.343, 24.137, 20.557], [5.134, 17.636, 20.53], [0.119, 10.831, 22.938], [0.543, 13.766, 22.938], [-1.577, 15.527, 22.938], [-3.696, 17.289, 22.938], [3.086, 14.94, 22.938], [0.966, 16.702, 22.938], [-1.153, 18.463, 22.938], [-3.272, 20.224, 22.938], [3.51, 17.876, 22.938], [1.39, 19.637, 22.938], [-0.729, 21.398, 22.938], [3.934, 20.811, 22.938], [1.814, 22.572, 22.938], [-0.305, 24.334, 22.938], [-1.012, 13.962, 25.306], [-0.588, 16.897, 25.306], [-2.707, 18.658, 25.306], [1.108, 12.2, 25.306], [1.956, 18.071, 25.306], [-0.164, 19.832, 25.306], [-2.283, 21.594, 25.306], [1.532, 15.136, 25.306], [2.379, 21.007, 25.306], [0.26, 22.768, 25.306], [4.075, 16.31, 25.306], [-3.131, 15.723, 25.306], [0.684, 25.703, 25.306], [4.499, 19.246, 25.306]]}, "run_times": ["search of a film's placings with PET-MAD (136 atoms): 88 s on 16 vCPUs (AMD EPYC).", "r²SCAN+rVV10 relaxation of a slab, 5 runs (56 to 136 atoms): 58 to 622 s each on 16 vCPUs (AMD EPYC, Intel Xeon).", "r²SCAN+rVV10 levels of a slab (136 atoms): 152 s on 16 vCPUs (AMD EPYC)."]}